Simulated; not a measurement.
{"formula": "SrCu2O3", "space_group": "Cmmm", "property": "refractive index and optical absorption", "method": {"name": "r²SCAN by independent particles, moved to HSE06's gap, without excitons, local fields, phonons or spin–orbit coupling", "program": "dft", "known_error": "We have no test on magnets, and in our tests on 54 other crystals with direct gaps over 1.2 eV, it missed the refractive index measured below the gap by 3% on average."}, "notes": ["The onsets share the error of HSE06's gap. In our tests on nine magnetic oxides of copper, HSE06's gap was always wider than the measured one, by 1.4 eV on average.", "The remaining notes are on the crystal's structure and ground state.", "The measured crystal that matches it was made under high pressure, and may be only metastable at normal pressure.", "r²SCAN can choose the wrong magnetic order, or give one to a crystal that really has none."], "caution": "Some of these results are doubtful; see the notes after them.", "structure": {"cell": {"a": 3.92, "b": 11.526, "c": 3.504}, "sites": [["Sr", "2a", 0, 0, 0], ["Cu", "4j", 0, 0.3347, 0.5], ["O", "2c", 0.5, 0, 0.5], ["O", "4j", 0, 0.1703, 0.5]], "relaxed_in": "r²SCAN", "starting_structure": "a calculated one from the Materials Project"}, "values": {"refractive_index_at_long_wavelengths": 2.29, "electronic_permittivity": 5.37, "refractive_index_at_589_nm": 2.45, "refractive_index_at_589_nm_by_polarisation": {"along a": 3.11, "along b": 2.39, "along c": 1.85}, "birefringence_at_long_wavelengths": 0.954, "birefringence_at_589_nm": 1.26, "abbe_number": 9.2, "onset_of_direct_absorption_at_1_per_μm_eV": 3.53, "onset_above_band_gap_eV": 0.35, "onset_of_direct_absorption_at_10_per_μm_eV": 3.63, "direct_absorption_at_589_nm_per_μm": 0, "efficiency_of_an_ideal_solar_cell_0.5_μm_thick_by_direct_absorption_percent": 1.0}, "ground_state": {"method": "r²SCAN", "program": "dft", "energy_above_hull_meV_per_atom": 8, "magnetic_order": "antiferromagnetic"}, "notes_on_the_results": {"notes": ["Every transition is moved up by 2.31 eV, which makes the least direct gap 3.53 eV, as in HSE06. The band gap in HSE06 is 3.18 eV, and without phonons nothing is absorbed between the two.", "The transition across r²SCAN's least direct gap is forbidden or nearly so: its Kane energy 2|p|²/m is under 0.01 eV. The first transition at that point whose mean Kane energy is 1 eV or more lies 0.34 eV higher. But absorption is strong just above that gap, so the transition across the least direct gap doesn't describe the edge.", "Some polarisation reaches 1 per μm at 3.53 eV, and at 3.67 eV all of them do, a spread of 0.14 eV. By axis, it is first reached at 3.53 eV along a, 3.53 eV along b and 3.67 eV along c.", "Up to 11 eV, the mean ε₂, smoothed, has peaks of 20 at 3.8 eV, 3.2 at 5.1 eV and 3.7 at 8.6 eV.", "The mean indices, the absorption, its onsets and the efficiency are from n and k averaged over the three principal polarisations, whose permittivities are the eigenvalues of the complex tensor. The electronic permittivity is the mean of those eigenvalues in the static limit, and so needn't be the mean index squared.", "Sunlight (AM1.5G) offers 1.1 mA/cm² above the band gap of 3.18 eV, of which a film 500 nm thick on a mirror, with no reflection at its front, absorbs 0.4. With only the radiative loss of a perfect absorber with that gap, a film's efficiency would be 1.0%. That counts only direct absorption. With so indirect a gap a real film also absorbs with a phonon's help, as silicon does, and could be far more efficient. That is as uncertain as the absorption near the edge.", "The shift exceeds the gap that it corrects, so the strength of the absorption near the edge is uncertain. Where that absorption is strong, the index is uncertain too, even at long wavelengths. In a magnet one shift for all transitions is crude, and those within an ion's own shell, which colour many such crystals, are missing.", "The remaining notes are on the crystal's structure and ground state.", "The crystal's relaxation began in space group Pmmn with 12 atoms in the primitive cell, and ended within 0.03 Å of the higher symmetry of space group Cmmm.", "Without a U, the gap in r²SCAN of a compound with moments on an open d shell can be several times too narrow."]}, "run_times": {"this_property": ["HSE06 single point with band energies (24 atoms, 32 k-points, bands at 3 k-points, spin-polarised): 11 min on 16 vCPUs (Intel Xeon).", "r²SCAN single point with independent-particle optics, 2 runs (24 atoms, 112 k-points, spin-polarised): 30 s (1 k-point for the optics, 51 empty bands) and 86 min (90 empty bands) on 16 vCPUs.", "Together these used 26 vCPU-hours."]}}